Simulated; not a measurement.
{"formula": "PuIr2", "space_group": "Fd-3m", "property": "a calculation that gave no result", "of": {"calculation": "a random alloy's supercell", "settings": {"element": "Pu", "by": "Y", "share": 0.75}}, "method": {"name": "a random alloy's supercell, for the crystal as relaxed in r²SCAN", "program": "dft"}, "notes": ["The remaining notes are on the crystal's structure and ground state.", "A partly filled 5f shell has several states in r²SCAN, and a calculation can end in one that is up to 0.1 eV per atom above the lowest, with another gap and another ranking of the magnetic orders. In our tests, r²SCAN's volumes for metals with moments on plutonium ran from 6% too small to 10% too large.", "The ground state's moments on plutonium are the spins alone, without the orbital moments that spin–orbit coupling brings. The real moments on plutonium, and their order, may be quite different, and in many such metals they vanish.", "DFT can miss strong correlation in the 5f bands of plutonium, so the real states at the Fermi level may be quite different.", "r²SCAN can give a metal moments that are too large, or that the real one lacks, and can choose the wrong order."], "caution": "Some of these results are doubtful; see the notes after them.", "structure": {"origin_choice": 2, "cell": {"a": 7.562}, "sites": [["Pu", "8a", 0.125, 0.125, 0.125], ["Ir", "16d", 0.5, 0.5, 0.5]], "relaxed_in": "r²SCAN", "starting_structure": "a measured one from the Crystallography Open Database"}, "ground_state": {"method": "r²SCAN", "program": "dft", "energy_above_hull_meV_per_atom": 0, "magnetic_order": "antiferromagnetic"}, "notes_on_the_results": {"notes": ["Those differ slightly, which adds to the error of any difference between the runs, and can by itself fail a check.", "It was stopped before it finished.", "The remaining notes are on the crystal's structure and ground state.", "In its magnetic order, a distortion strains the crystal by up to 0.6%, which is averaged out in the structure that is given."]}, "run_times": {"this_calculation": ["The learned potential PET-MAD, first guess at the structure, which DFT may not use (6 atoms): 16 s on 4 vCPUs (AMD EPYC).", "r²SCAN single point, 5 runs (6 atoms): from 7 s (7×7×7 k-mesh, light settings) to 10 s (7×7×7 k-mesh, spin-polarised, light settings) on 4 vCPUs (Intel Xeon), summing to 45 s.", "r²SCAN relaxation (6 atoms, 7×7×7 k-mesh, 5 steps): 12 s on 4 vCPUs (Intel Xeon).", "r²SCAN single point with band energies (6 atoms, 432 k-points, bands at 83 k-points): 10 s on 4 vCPUs (Intel Xeon).", "The learned potential PET-OMat, relaxations of the shaken end members, with the choice of their supercell (48 atoms): 32 s on 4 vCPUs (AMD EPYC).", "icet and the learned potential PET-OMat, search for a special quasirandom structure, and its relaxation to start DFT from (48 atoms): 32 s on 4 vCPUs (AMD EPYC).", "r²SCAN relaxation, with its SCF unconverged, 2 runs (48 atoms, 60 k-points, spin-polarised): 66 to 81 min each on 16 vCPUs (Intel Xeon).", "r²SCAN relaxation, unconverged (48 atoms, 60 k-points, spin-polarised, 6 steps): 13 h on 32 vCPUs (Intel Xeon).", "r²SCAN relaxation (48 atoms, 60 k-points, spin-polarised, 4 steps): 7.0 h on 32 vCPUs (Intel Xeon).", "r²SCAN single point, with its SCF unconverged, 2 runs (48 atoms, 5×5×5 k-mesh, spin-polarised): 57 to 82 min each on 32 vCPUs (AMD EPYC).", "r²SCAN single point, out of memory (48 atoms, 5×5×5 k-mesh, spin-polarised): 3 s on 32 vCPUs (Intel Xeon).", "Together these used 766 vCPU-hours."]}}